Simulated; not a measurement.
{"formula": "Ni2Cu2AuZn2", "space_group": "C2/m", "property": "electric field gradients and quadrupole couplings", "method": {"name": "r²SCAN", "program": "our DFT code", "known_error": "These runs use's own PAW data, which differ from the ground state's."}, "notes": ["The gradients are for atoms at rest. Vzz is the tensor's principal value of largest size. A coupling is the size of eQVzz/h, for the isotope's tabulated quadrupole moment Q (Stone, IAEA, INDC(NDS)-0833, 2021).", "Spin–orbit coupling is left out, which can move the gradients at and beside Au. In our tests it moved some heavy elements' by next to nothing, and Bi's in Bi₂Se₃ by over half."], "caution": "Some of these results are doubtful; see the notes after them.", "structure": {"cell": {"a": 8.114, "b": 3.737, "c": 5.853, "beta": 98.87}, "sites": [["Ni", "4i", 0.2838, 0, 0.8439], ["Cu", "4i", 0.1443, 0, 0.4337], ["Au", "2a", 0, 0, 0], ["Zn", "4i", 0.4183, 0, 0.2843]], "relaxed_in": "r²SCAN", "starting_structure": "a calculated one from the Alexandria database"}, "values": {"sites": {"Ni": {"Vzz_1e21_V_per_m2": 1.07, "asymmetry": 0.27, "isotope": "61Ni", "quadrupole_coupling_size_MHz": 4.2, "highest_NQR_line_MHz": 2.13}, "Cu": {"Vzz_1e21_V_per_m2": -1.73, "asymmetry": 0.55, "isotope": "63Cu", "quadrupole_coupling_size_MHz": 9.18, "highest_NQR_line_MHz": 4.82}, "Au": {"Vzz_1e21_V_per_m2": -9.59, "asymmetry": 0.02, "Vzz_axis": "at 37° to its shortest bond (to Ni)", "isotope": "197Au", "quadrupole_coupling_size_MHz": 127, "highest_NQR_line_MHz": 63.4}, "Zn": {"Vzz_1e21_V_per_m2": 1.79, "asymmetry": 0.22, "isotope": "67Zn", "quadrupole_coupling_size_MHz": 5.27, "highest_NQR_line_MHz": 1.57}}}, "ground_state": {"method": "r²SCAN", "program": "our DFT code", "energy_above_hull_meV_per_atom": 88, "magnetic_order": "none"}, "notes_on_the_results": {"notes": ["By Löwdin's projections in our DFT code, Au's d orbitals hold 9.72 electrons, and dxy + dx²−y² − (dxz + dyz)/2 − dz² is 0.00, with z along the axis of Vzz. These counts move charge from anions to cations, so they compare only between sites with like neighbours, and to about 0.03 electron. A positive imbalance makes Vzz more positive, but uneven p orbitals, which aren't counted, often outweigh it.", "The gradient at Au is less sure than the known error says. Those of linear gold(I) were 11 to 38% too small, and those of square-planar gold(III) up to 1.9 mm/s off, most of all where the measured one is near zero.", "The gradient at Ni is less sure than the known error says. In our repeats of gradients over 0.3 × 10²¹ V/m² that passed our other checks, our DFT code's and VASP's sizes differed by over a quarter at 17 of 48 sites of Ni, against 4% of the sites of most other elements.", "At Ni, Cu and Zn, a coarser mesh of k-points may change the gradient by up to a quarter, or by 0.04 × 10²¹ V/m² where it is small."]}, "run_times": {"this_property": ["Our DFT code, r²SCAN single point with electric field gradients (7 atoms, 4,732 k-points): 40 s on 16 vCPUs (Intel Xeon).", "Our DFT code, r²SCAN single point with electric field gradients on a coarser k-mesh as a check (7 atoms, 2,304 k-points): 64 s on 4 vCPUs (Intel Xeon).", "Our DFT code, r²SCAN single point (7 atoms, 980 k-points): 96 s on 4 vCPUs (Intel Xeon).", "Together these used 21 vCPU-minutes."]}}